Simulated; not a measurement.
{"material": "amorphous SiO₂/largely crystalline HfO₂ with an oxide layer of 50% Sn and 50% W, at 10.9×10¹⁴ cations/cm²", "family": "thinner and thicker dipole layers between amorphous silica and largely crystalline hafnia", "design": {"dopant": "W", "codopant": "Sn", "share": 50, "cations": 12}, "added_cations_1e14_per_cm2": {"Sn": 5.44, "W": 5.44}, "method": "Learned potentials made this structure. NEP89 quenched the two films, and PET-MAD relaxed them, and then, with every mass set to 25 u, melted the middle of the stack at 5000 K, held it at 3200 K for 4.5 ps, cooled it to 1400 K in 9 ps and then to 100 K, and relaxed it. r²SCAN at 500 eV (PAW, Γ point, dipole correction) then relaxed it for up to 12 steps, towards 0.12 eV/Å. Atoms tagged 0 stayed where the potentials put them, and those tagged 2 moved as one body. The undoped stacks' and crystalline oxides' values were calculated beforehand in the DFT code, with the same PAW files. A threshold shift is the vacuum step of a blank, which is the same stack with a layer of HfO₂, less this stack's. The blank's layer has as many cations as this one. What HSE06 adds to the blank is taken from a blank with eight. No cell was tested for whether bonds still join the silica to the hafnia.", "check_against_measurements": "At this dose the method failed its check. With La, Al and Y, mean shifts from the blank were 0.37 V off, where predicting no shift gives 0.29, though the three came out in the measured order. From the stack with no layer, which wasn't the check's zero, they were 0.20 V off. The measured values were interpolated or scaled from other doses, and the other elements and quantities are unchecked at this one. No measured shift was compared for Sn. No measured shift was compared for W.", "limits": "There is no silicon channel, gate metal or fixed charge, and the layer was put at the interface by hand. The potentials have no explicit long-range electrostatics. PET-MAD's energies favour large dipoles more than r²SCAN's do, so it probably exaggerates differences between layers. The slab's free faces can set its gap. The melt's height is fixed by an assumed volume for each oxide, which the added thickness mostly repeats.", "note": "This is one small glass. Its step scatters from glass to glass by 0.6 to 1.2 V, depending on the layer, so only the mean of many is a prediction. A state's shares are as the DFT code divides it among the atoms, and another division would give other shares.", "zero_of_the_shifts": "The blank only adds HfO₂ to HfO₂, which should shift nothing, yet its vacuum step lies 0.41 ± 0.05 V from that of the stack with no layer, for an unknown cause. So the zero of these shifts is unsure by about that much, and those from the blank were mostly more negative than the measured ones.", "threshold_shift_of_all_cells_V": {"mean": -0.424, "standard_error": 0.084, "cells": 115, "mean_from_the_stack_with_no_layer": -0.031}, "r2SCAN": {"vacuum_step_hafnia_less_silica_eV": -0.994, "slab_gap_eV": 2.417, "highest_filled_state_shares": {"O": 0.95, "Si": 0.0, "Hf": 0.05, "Sn": 0.0, "W": 0.0}, "lowest_empty_state_shares": {"O": 0.42, "Si": 0.0, "Hf": 0.01, "Sn": 0.1, "W": 0.46}, "threshold_shift_V": -0.152, "largest_force_left_eV_per_angstrom": 0.118, "dopants": {"Sn": {"effective_coordination_number": 4.57, "oxygen_bond_angstrom": 2.004, "share_of_its_oxygens_on_Si": 0.24, "share_of_its_oxygens_on_Hf": 0.44}, "W": {"effective_coordination_number": 4.54, "oxygen_bond_angstrom": 1.829, "share_of_its_oxygens_on_Si": 0.07, "share_of_its_oxygens_on_Hf": 0.48}}, "Si_O_Si_bridges": 45, "oxygens_on_one_Si": 7, "O_O_bonds": 0}, "structure_from_the_learned_potentials": {"cell_angstrom": [10.5, 10.5, 32.0], "elements": "O Si Si O O Si Si O O Si O O Si O O O O O Si O O O O O O O O O Si O O Si O O O Si Si O O O Si O O O Si O O Si O O Si Si Si O Si O O O O Si O O Si Si Si O Si Si O O O O O O Hf O Hf Hf O O O O Hf Hf O Hf O O O O O O Hf Hf O O Hf Hf O O Hf O O Hf Hf O O O O Hf Hf O O Hf O O Hf O O O O O Hf O O Hf O Hf O Hf O O O O Hf O O O Hf O O O O Hf O Sn Sn W O O O O O O O O Sn O O O W O Sn O O O O O O O O O W W W O O O Sn Sn O O O W O O", "tags": "011101000001011010001111010101010000000011110111101000111001010111011001112211222121221112221211221122122221111211211122121212111222221211221121111111111111111111111111111111111111111111", "positions_angstrom": [[0.079, 10.281, 7.851], [8.882, 3.536, 11.516], [7.288, 5.728, 10.985], [1.247, 3.779, 10.033], [1.404, 2.57, 7.648], [7.128, 3.514, 9.242], [5.028, 10.358, 7.216], [2.867, 2.865, 5.537], [10.083, 4.404, 7.871], [9.795, 4.608, 6.26], [2.537, 8.238, 8.62], [8.491, 2.979, 10.01], [1.362, 2.436, 6.026], [2.195, 7.98, 14.15], [6.424, 0.506, 10.847], [9.0, 10.304, 5.692], [5.866, 6.198, 11.539], [5.268, 10.115, 8.795], [1.043, 3.939, 8.447], [8.203, 4.44, 5.908], [8.622, 9.217, 9.49], [4.511, 0.279, 15.659], [2.105, 0.579, 10.637], [0.68, 8.909, 10.382], [4.459, 1.349, 6.912], [5.511, 5.841, 17.431], [0.972, 0.906, 5.636], [4.151, 9.756, 11.292], [0.024, 10.211, 6.214], [2.088, 2.228, 12.596], [4.045, 9.175, 6.683], [5.902, 1.917, 11.452], [6.815, 3.069, 7.692], [0.403, 8.743, 5.693], [2.076, 5.134, 8.052], [9.358, 0.05, 8.904], [3.682, 5.298, 8.274], [0.218, 3.483, 5.499], [10.279, 6.094, 5.81], [7.656, 1.917, 5.573], [4.354, 5.734, 11.398], [1.777, 4.781, 12.493], [9.954, 4.735, 11.478], [6.748, 1.967, 12.831], [0.621, 7.326, 6.433], [3.943, 5.426, 9.867], [7.627, 4.469, 11.972], [5.474, 9.804, 10.333], [6.344, 8.488, 10.517], [2.228, 7.192, 6.222], [0.976, 5.004, 11.096], [4.264, 2.882, 6.383], [7.805, 0.562, 6.437], [8.265, 0.832, 7.982], [0.648, 10.443, 10.965], [5.944, 2.969, 10.226], [7.161, 5.137, 9.449], [6.435, 10.212, 6.433], [4.238, 3.925, 7.641], [2.897, 3.665, 12.984], [4.31, 6.599, 7.521], [1.183, 6.427, 10.341], [3.308, 7.849, 7.231], [3.171, 0.688, 11.836], [1.136, 7.736, 9.341], [10.03, 0.796, 10.146], [7.058, 3.302, 6.121], [7.947, 8.563, 10.82], [3.547, 7.063, 11.956], [5.545, 3.432, 5.504], [0.199, 7.421, 8.017], [9.324, 2.308, 12.498], [6.994, 7.386, 22.626], [3.671, 0.796, 18.604], [4.201, 3.808, 24.975], [0.32, 3.81, 26.45], [5.952, 9.2, 22.414], [3.305, 7.37, 21.074], [5.617, 5.562, 24.492], [3.087, 5.557, 24.687], [2.761, 0.306, 26.498], [7.725, 6.886, 18.982], [6.865, 2.057, 26.076], [0.756, 5.506, 22.393], [8.338, 5.558, 24.688], [6.866, 9.056, 26.076], [9.725, 2.078, 17.086], [4.505, 0.212, 22.867], [4.911, 6.083, 20.622], [8.01, 7.306, 26.499], [5.57, 3.81, 26.447], [5.614, 2.06, 24.49], [10.241, 0.13, 16.61], [1.616, 9.055, 26.077], [7.41, 5.404, 21.171], [9.728, 3.911, 22.772], [1.616, 5.556, 26.078], [4.203, 7.308, 24.977], [7.418, 3.764, 19.171], [0.02, 7.178, 18.386], [1.616, 2.057, 26.076], [0.32, 0.31, 26.449], [6.288, 0.84, 20.428], [9.453, 3.808, 24.976], [9.452, 7.309, 24.976], [0.319, 7.312, 26.452], [0.365, 2.061, 24.492], [9.612, 0.182, 22.836], [2.073, 5.821, 20.708], [6.294, 5.301, 19.251], [5.784, 5.692, 22.425], [3.088, 9.056, 24.688], [9.884, 4.1, 18.698], [8.775, 3.796, 20.63], [8.011, 0.306, 26.498], [10.038, 5.578, 20.713], [8.493, 7.328, 21.206], [4.945, 3.854, 22.788], [2.761, 7.304, 26.5], [3.087, 2.059, 24.686], [7.64, 9.179, 21.028], [8.338, 9.058, 24.687], [1.011, 5.254, 19.067], [2.762, 3.807, 26.501], [6.92, 10.197, 14.76], [9.452, 0.308, 24.974], [3.972, 2.071, 20.855], [8.239, 0.668, 21.377], [6.986, 0.373, 22.896], [4.201, 0.308, 24.975], [5.569, 0.312, 26.448], [0.367, 5.562, 24.493], [8.338, 2.059, 24.686], [5.569, 7.311, 26.451], [0.632, 9.196, 22.418], [0.366, 9.061, 24.492], [4.223, 8.315, 16.696], [6.82, 7.85, 16.083], [6.866, 5.556, 26.077], [5.616, 9.061, 24.493], [4.441, 7.312, 22.817], [7.438, 2.595, 21.711], [8.012, 3.806, 26.5], [5.532, 1.924, 22.282], [1.355, 9.473, 17.341], [0.404, 1.739, 13.733], [8.464, 7.232, 17.168], [3.465, 8.494, 13.162], [4.733, 3.925, 19.174], [1.773, 3.775, 22.448], [10.186, 8.626, 20.672], [9.828, 2.006, 20.842], [1.587, 0.398, 22.164], [1.832, 7.543, 22.486], [3.311, 3.285, 14.493], [6.194, 9.914, 17.601], [5.165, 10.257, 19.291], [9.405, 0.704, 14.699], [2.148, 8.743, 19.897], [3.39, 2.849, 17.28], [0.638, 8.844, 18.893], [4.184, 4.374, 12.274], [8.065, 0.522, 13.241], [2.691, 6.311, 18.186], [8.318, 6.989, 10.999], [1.378, 1.024, 15.426], [0.324, 0.074, 12.531], [1.115, 4.57, 17.002], [4.92, 8.5, 14.166], [8.268, 9.395, 12.171], [9.998, 10.279, 18.73], [9.284, 8.891, 16.524], [3.931, 6.541, 16.902], [10.017, 3.871, 16.693], [5.791, 9.369, 15.877], [8.872, 5.352, 16.485], [9.711, 7.276, 22.834], [10.399, 3.403, 14.947], [3.221, 1.742, 15.724], [0.655, 2.153, 22.407], [4.791, 8.847, 20.614], [2.93, 10.333, 13.217], [3.491, 5.874, 15.399], [3.508, 2.656, 19.202], [4.33, 1.793, 11.795], [1.902, 3.401, 19.486]]}, "structure_after_r2SCAN": {"cell_angstrom": [10.5, 10.5, 32.0], "elements": "O Si Si O O Si Si O O Si O O Si O O O O O Si O O O O O O O O O Si O O Si O O O Si Si O O O Si O O O Si O O Si O O Si Si Si O Si O O O O Si O O Si Si Si O Si Si O O O O O O Hf O Hf Hf O O O O Hf Hf O Hf O O O O O O Hf Hf O O Hf Hf O O Hf O O Hf Hf O O O O Hf Hf O O Hf O O Hf O O O O O Hf O O Hf O Hf O Hf O O O O Hf O O O Hf O O O O Hf O Sn Sn W O O O O O O O O Sn O O O W O Sn O O O O O O O O O W W W O O O Sn Sn O O O W O O", "tags": "011101000001011010001111010101010000000011110111101000111001010111011001112211222121221112221211221122122221111211211122121212111222221211221121111111111111111111111111111111111111111111", "positions_angstrom": [[0.079, 10.281, 7.851], [8.905, 3.609, 11.457], [7.296, 5.785, 10.936], [1.236, 3.789, 10.032], [1.404, 2.57, 7.648], [7.142, 3.569, 9.212], [5.028, 10.358, 7.216], [2.867, 2.865, 5.537], [10.083, 4.404, 7.871], [9.795, 4.608, 6.26], [2.537, 8.238, 8.62], [8.521, 3.055, 9.953], [1.362, 2.436, 6.026], [2.352, 8.091, 14.211], [6.469, 0.557, 10.805], [9.0, 10.304, 5.692], [5.886, 6.273, 11.495], [5.268, 10.115, 8.795], [1.043, 3.939, 8.447], [8.203, 4.44, 5.908], [8.643, 9.205, 9.452], [4.622, 0.331, 15.5], [2.139, 0.604, 10.561], [0.697, 8.931, 10.367], [4.459, 1.349, 6.912], [5.859, 5.848, 17.09], [0.972, 0.906, 5.636], [4.175, 9.814, 11.259], [0.024, 10.211, 6.214], [2.161, 2.28, 12.464], [4.045, 9.175, 6.683], [5.945, 1.971, 11.408], [6.815, 3.069, 7.692], [0.403, 8.743, 5.693], [2.076, 5.134, 8.052], [9.358, 0.05, 8.904], [3.682, 5.298, 8.274], [0.218, 3.483, 5.499], [10.279, 6.094, 5.81], [7.656, 1.917, 5.573], [4.375, 5.81, 11.369], [1.846, 4.815, 12.444], [9.987, 4.793, 11.493], [6.822, 2.05, 12.756], [0.621, 7.326, 6.433], [3.944, 5.462, 9.855], [7.644, 4.527, 11.912], [5.51, 9.845, 10.329], [6.383, 8.54, 10.537], [2.228, 7.192, 6.222], [1.0, 5.034, 11.08], [4.264, 2.882, 6.383], [7.805, 0.562, 6.437], [8.265, 0.832, 7.982], [0.688, 10.472, 10.915], [5.963, 3.019, 10.185], [7.158, 5.194, 9.4], [6.435, 10.212, 6.433], [4.238, 3.925, 7.641], [2.981, 3.706, 12.9], [4.31, 6.599, 7.521], [1.199, 6.452, 10.328], [3.308, 7.849, 7.231], [3.182, 0.774, 11.782], [1.137, 7.751, 9.33], [10.034, 0.811, 10.129], [7.058, 3.302, 6.121], [7.988, 8.591, 10.805], [3.554, 7.128, 11.919], [5.545, 3.432, 5.504], [0.199, 7.421, 8.017], [9.377, 2.352, 12.376], [7.34, 7.533, 22.3], [3.896, 0.976, 18.306], [4.562, 3.967, 24.639], [0.681, 3.97, 26.114], [6.311, 9.352, 22.094], [3.646, 7.521, 20.76], [5.978, 5.722, 24.156], [3.448, 5.717, 24.351], [3.122, 0.466, 26.162], [8.024, 7.016, 18.681], [7.226, 2.216, 25.74], [1.102, 5.707, 22.066], [8.7, 5.717, 24.351], [7.227, 9.215, 25.74], [9.907, 2.255, 16.875], [4.865, 0.356, 22.526], [5.246, 6.251, 20.29], [8.372, 7.465, 26.163], [5.931, 3.97, 26.111], [5.975, 2.22, 24.154], [10.392, 0.282, 16.45], [1.977, 9.214, 25.741], [7.739, 5.532, 20.86], [10.08, 4.071, 22.43], [1.977, 5.716, 25.742], [4.564, 7.467, 24.64], [7.703, 3.861, 18.88], [0.382, 7.32, 18.071], [1.977, 2.216, 25.739], [0.681, 0.47, 26.113], [6.602, 1.004, 20.104], [9.814, 3.967, 24.639], [9.813, 7.468, 24.64], [0.68, 7.471, 26.116], [0.726, 2.22, 24.156], [9.949, 0.296, 22.492], [2.396, 6.002, 20.358], [6.608, 5.406, 18.945], [6.114, 5.851, 22.1], [3.449, 9.216, 24.351], [10.13, 4.302, 18.409], [9.097, 3.941, 20.334], [8.372, 0.465, 26.162], [10.361, 5.747, 20.402], [8.821, 7.468, 20.894], [5.298, 4.008, 22.438], [3.122, 7.464, 26.164], [3.448, 2.218, 24.35], [7.985, 9.323, 20.691], [8.699, 9.217, 24.351], [1.307, 5.407, 18.75], [3.123, 3.966, 26.165], [7.045, 10.339, 14.58], [9.813, 0.468, 24.638], [4.255, 2.171, 20.579], [8.596, 0.798, 21.033], [7.343, 0.521, 22.555], [4.562, 0.467, 24.638], [5.93, 0.471, 26.112], [0.728, 5.721, 24.157], [8.699, 2.218, 24.35], [5.93, 7.47, 26.115], [0.986, 9.37, 22.107], [0.727, 9.22, 24.155], [4.479, 8.348, 16.536], [7.015, 7.971, 15.836], [7.228, 5.716, 25.741], [5.978, 9.22, 24.156], [4.783, 7.455, 22.492], [7.79, 2.721, 21.387], [8.373, 3.966, 26.164], [5.889, 2.073, 21.968], [1.589, 9.708, 17.086], [0.49, 1.846, 13.616], [8.679, 7.376, 16.846], [3.532, 8.586, 13.103], [4.989, 4.077, 18.933], [2.128, 3.981, 22.155], [10.541, 8.751, 20.376], [10.184, 2.16, 20.519], [1.916, 0.584, 21.817], [2.18, 7.706, 22.167], [3.409, 3.286, 14.379], [6.414, 10.061, 17.378], [5.379, 10.464, 19.043], [9.487, 0.852, 14.587], [2.496, 8.886, 19.554], [3.569, 3.044, 17.07], [0.94, 8.978, 18.62], [4.256, 4.429, 12.21], [8.188, 0.63, 13.1], [3.019, 6.271, 17.802], [8.348, 7.018, 10.97], [1.493, 1.162, 15.286], [0.388, 0.141, 12.48], [1.32, 4.695, 16.678], [5.066, 8.624, 13.981], [8.368, 9.447, 12.116], [10.195, 10.377, 18.501], [9.528, 8.998, 16.224], [4.279, 6.546, 16.562], [10.2, 4.027, 16.441], [5.951, 9.478, 15.692], [9.065, 5.509, 16.194], [10.059, 7.426, 22.502], [10.526, 3.55, 14.674], [3.344, 1.781, 15.647], [1.025, 2.356, 22.068], [5.114, 8.996, 20.307], [2.96, 10.408, 13.165], [3.904, 5.97, 15.0], [3.746, 2.836, 18.979], [4.38, 1.835, 11.748], [2.124, 3.544, 19.284]]}, "run_times": ["melt and quench of 2 cells with the learned potential PET-MAD, 64 runs (186 atoms): 2,515 to 9,291 s each on 4 vCPUs (AMD EPYC, Intel Xeon).", "r²SCAN relaxation, 127 runs (186 atoms): 167 to 864 s each on 16 vCPUs (AMD EPYC, Intel Xeon).", "HSE06 single point, 4 runs (186 atoms): 613 to 890 s each on 16 vCPUs (AMD EPYC)."]}